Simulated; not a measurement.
{"formula": "Ca2IrAl", "space_group": "R3m", "property": "electric field gradients and quadrupole couplings", "method": {"name": "r²SCAN+rVV10", "program": "dft", "known_error": "These runs use's own PAW data, which differ from the ground state's."}, "notes": ["The gradients are for atoms at rest. Vzz is the tensor's principal value of largest size. A coupling is the size of eQVzz/h, for the isotope's tabulated quadrupole moment Q (Stone, IAEA, INDC(NDS)-0833, 2021). A site's number counts its element's sites in the structure's order.", "Spin–orbit coupling is left out, which can move the gradients at and beside Ir. In our tests it moved some heavy elements' by next to nothing, and Bi's in Bi₂Se₃ by over half."], "caution": "Some of these results are doubtful; see the notes after them.", "structure": {"cell": {"a": 4.201, "c": 22.257}, "sites": [["Ca", "3a", 0, 0, 0], ["Ca", "3a", 0, 0, 0.1764], ["Ir", "3a", 0, 0, 0.4211], ["Al", "3a", 0, 0, 0.755]], "relaxed_in": "r²SCAN+rVV10", "starting_structure": "a calculated one from the Alexandria database"}, "values": {"sites": {"Ca1": {"Vzz_1e21_V_per_m2": 0.28, "asymmetry": 0.0, "isotope": "43Ca", "quadrupole_coupling_size_MHz": 0.281, "highest_NQR_line_MHz": 0.06}, "Ca2": {"Vzz_1e21_V_per_m2": 0.25, "asymmetry": 0.0, "isotope": "43Ca", "quadrupole_coupling_size_MHz": 0.242, "highest_NQR_line_MHz": 0.052}, "Ir": {"Vzz_1e21_V_per_m2": 5.28, "asymmetry": 0.0, "Vzz_axis": "along c", "isotope": "191Ir", "quadrupole_coupling_size_MHz": 104, "highest_NQR_line_MHz": 52.1}, "Al": {"Vzz_1e21_V_per_m2": 4.24, "asymmetry": 0.0, "isotope": "27Al", "quadrupole_coupling_size_MHz": 15.0, "highest_NQR_line_MHz": 4.51}}}, "ground_state": {"method": "r²SCAN+rVV10", "program": "dft", "energy_above_hull_meV_per_atom": 55, "magnetic_order": "none"}, "notes_on_the_results": {"notes": ["At Ir, a coarser mesh of k-points changes the gradient by 6%.", "By Löwdin's projections in the DFT code, Ir's d orbitals hold 8.36 electrons, and dxy + dx²−y² − (dxz + dyz)/2 − dz² is −0.13, with z along the axis of Vzz. These counts move charge from anions to cations, so they compare only between sites with like neighbours, and to about 0.03 electron. A positive imbalance makes Vzz more positive, but uneven p orbitals, which aren't counted, often outweigh it.", "The gradient at Ir is less sure than the known error says.", "At Ca1, Ca2 and Al, a coarser mesh of k-points may change the gradient by up to a quarter, or by 0.04 × 10²¹ V/m² where it is small."]}, "run_times": {"this_property": ["r²SCAN+rVV10 single point with electric field gradients (4 atoms, 10,584 k-points): 82 s on 4 vCPUs (Intel Xeon).", "r²SCAN+rVV10 single point with electric field gradients on a coarser k-mesh as a check (4 atoms, 4,000 k-points): 3.9 min on 4 vCPUs (Intel Xeon).", "r²SCAN+rVV10 single point (4 atoms, 2,048 k-points): 28 s on 4 vCPUs (AMD EPYC).", "Together these used 23 vCPU-minutes."]}}